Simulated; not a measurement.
{"material": "amorphous Ta₅₇Hf₄₃ oxide", "family": "optical oxide films and glasses", "design": {"base": "Hf", "second": "Ta", "second_percent": 57, "third": null, "third_percent": 0, "fourth": null, "fourth_percent": 0}, "nominal_atomic_percent": {"Hf": 13.09, "O": 69.56, "Ta": 17.35}, "method": "One cell of this glass, which learned potentials quenched from the melt and DFT then relaxed. One cell's values scatter about the glass's. Springs kept the hot anions from pairing. So fast a quench leaves more disorder than a real glass has, and the composition may really crystallise or unmix. VASP then calculated the cells in r²SCAN+rVV10 at one k-point, without spin. A cell counts as relaxed if no force is over 0.15 eV/Å. A learned potential proposes how the ions follow a strain or a field, and directions in which it slides are pinned. That can leave one cell's modulus a fifth too high. The moduli are Voigt's averages, an upper bound. Neighbours are counted within 1.32 times the cation's usual distance to its three nearest anions, and their means are over the cations. The mean bond length averages each kind of bond's median. The formation energy is from the elements' crystals and molecules, whose runs had their own cutoff and k-meshes, with no correction. The electrons' responses are plain r²SCAN's. The spectrum is of independent electrons on a finer mesh, with the empty bands raised by HSE06's shift. Tauc's line is fitted where α is 30,000 to 200,000 per cm, and no gap is given where it ends well below the cells' lowest transitions. The index is at 633 nm, from ε∞ in a finite field, with that spectrum's dispersion.", "check_against_measurements": {"summary": "Against measurements on dense films and bulk glasses of oxides and oxynitrides, this method's mean error, and its root-mean-square error in a change, were: density 1% low and 5% (45 cases); Young's modulus 18% low and 21% (29 cases); index 1% high and 3% (34 cases); dielectric constant κ 3% low and 37% (76 cases); Tauc gap 13% low and 23% (31 cases, and 1 with no value). Over amorphous materials of all sorts, they were 1% high and 2% for 50 bond lengths, and 1% high and 13% for 53 coordination numbers. No formation energy or thermal conductivity was compared.", "properties": {"density": {"bar": "met", "least_change_taken_as_resolved": "12%"}, "Young's modulus": {"bar": "missed, with an error in a change of 21% (23% among films), against a bar of 11% and 64% for predicting no change", "least_change_taken_as_resolved": "26%"}, "refractive index": {"bar": "missed, with an error in a change of 4.1% among films, against a bar of 3.5% and 19% for predicting no change", "least_change_taken_as_resolved": "7%"}, "dielectric constant κ": {"bar": "missed, with an error in a change of 37% (45% among films), against a bar of 15% and 90% for predicting no change", "least_change_taken_as_resolved": "57%"}, "Tauc gap": {"bar": "missed, with an error in a change of 23%, against a bar of 9% and 39% for predicting no change", "least_change_taken_as_resolved": "26%"}, "mean bond length": {"bar": "missed, with an error in a change of 2.7% among films, against a bar of 2% and 22% for predicting no change", "least_change_taken_as_resolved": "4%"}, "mean coordination number": {"bar": "missed, with an error in a change of 13% (15% among films), against a bar of 10% and 69% for predicting no change", "least_change_taken_as_resolved": "17%"}}}, "atoms_in_the_cell": {"Hf": 14, "O": 68, "Ta": 16}, "density_g_per_cm3": 8.205, "youngs_modulus_gpa": 120.117, "mean_coordination": 5.867, "mean_bond_length_angstrom": 2.027, "formation_energy_ev_per_atom": -3.327, "static_dielectric_constant": 16.586, "refractive_index": 2.066, "tauc_gap_ev": 4.909, "bulk_modulus_gpa": 92.856, "shear_modulus_gpa": 46.76, "electronic_dielectric_constant": 4.123, "hse06_gap_between_levels_at_gamma_ev": 4.809, "failures": [], "structure_from_the_learned_potential": {"cubic_cell_side_angstrom": 11.008, "positions_angstrom": {"Hf": [[3.087, 4.389, 8.666], [10.854, 4.341, 6.979], [6.664, 0.487, 3.62], [4.073, 10.582, 1.166], [7.351, 0.248, 0.608], [9.63, 1.064, 6.396], [9.443, 8.155, 10.433], [4.791, 7.975, 9.431], [8.196, 4.993, 1.583], [9.747, 1.298, 2.619], [0.381, 4.831, 3.238], [6.663, 7.999, 1.113], [6.067, 4.862, 9.589], [5.319, 5.378, 3.342]], "O": [[8.379, 10.942, 2.447], [5.02, 4.001, 7.692], [1.128, 7.983, 6.961], [0.391, 9.032, 3.796], [7.941, 8.348, 2.825], [6.891, 3.134, 5.753], [5.982, 10.219, 2.05], [2.76, 9.914, 2.783], [5.923, 9.571, 8.757], [6.677, 1.805, 1.889], [9.078, 1.478, 0.461], [2.413, 10.589, 0.084], [5.727, 6.939, 4.489], [2.077, 3.882, 3.485], [7.42, 3.27, 9.132], [2.088, 1.352, 3.592], [10.757, 6.693, 9.911], [2.769, 8.393, 9.272], [6.681, 7.869, 6.679], [5.326, 0.815, 10.989], [4.494, 3.807, 2.218], [9.622, 3.389, 2.837], [4.803, 8.788, 0.312], [10.665, 0.675, 4.44], [6.171, 6.855, 10.389], [4.214, 8.604, 7.174], [3.75, 6.551, 2.658], [9.502, 6.09, 2.979], [1.82, 8.109, 1.298], [3.876, 1.55, 1.875], [4.315, 6.02, 8.987], [1.095, 6.622, 3.714], [7.209, 4.265, 3.329], [9.325, 4.07, 0.076], [5.183, 1.653, 4.256], [3.267, 2.208, 5.708], [2.822, 2.4, 8.376], [9.694, 1.37, 8.422], [7.932, 5.408, 5.513], [10.018, 6.21, 7.083], [7.823, 9.326, 0.034], [0.543, 2.115, 6.676], [3.44, 8.292, 4.709], [0.366, 5.109, 1.296], [10.911, 9.557, 10.232], [1.788, 4.527, 10.137], [9.042, 8.25, 8.26], [8.359, 1.65, 4.349], [0.294, 0.097, 1.969], [4.525, 3.544, 10.271], [9.201, 3.047, 6.457], [8.453, 6.746, 0.509], [10.41, 4.453, 4.969], [6.489, 6.212, 1.96], [4.516, 4.109, 4.777], [9.35, 8.062, 5.28], [1.735, 4.773, 7.274], [5.301, 1.19, 7.294], [10.57, 10.247, 6.79], [7.531, 0.775, 9.607], [6.645, 4.079, 0.481], [10.248, 8.503, 1.443], [7.425, 5.692, 8.337], [2.199, 10.853, 8.248], [10.378, 3.821, 8.935], [7.883, 0.03, 6.78], [5.979, 9.977, 4.811], [2.137, 10.603, 5.76]], "Ta": [[2.181, 1.365, 7.031], [1.327, 10.706, 4.038], [8.965, 2.494, 9.712], [8.054, 6.578, 6.913], [6.61, 0.131, 8.11], [3.49, 2.618, 3.593], [8.513, 3.695, 4.681], [5.22, 2.666, 0.813], [10.302, 8.448, 6.846], [0.918, 9.708, 0.769], [0.028, 4.982, 10.488], [5.242, 8.413, 5.45], [2.454, 7.763, 3.107], [2.466, 9.123, 7.632], [9.663, 7.946, 3.194], [5.181, 2.887, 6.206]]}}, "structure_relaxed_by_dft": {"cubic_cell_side_angstrom": 10.947, "positions_angstrom": {"Hf": [[3.06, 4.392, 8.677], [10.804, 4.33, 6.929], [6.639, 0.459, 3.634], [4.055, 10.516, 1.135], [7.347, 0.212, 0.632], [9.604, 1.06, 6.379], [9.384, 8.097, 10.342], [4.767, 7.951, 9.288], [8.208, 4.947, 1.57], [9.695, 1.295, 2.601], [0.364, 4.821, 3.2], [6.579, 7.924, 1.054], [6.061, 4.822, 9.512], [5.336, 5.359, 3.327]], "O": [[8.358, 10.832, 2.476], [5.02, 4.029, 7.66], [1.112, 7.918, 6.901], [0.378, 8.936, 3.79], [7.791, 8.293, 2.769], [6.839, 3.086, 5.718], [5.929, 10.167, 2.059], [2.747, 9.819, 2.743], [5.926, 9.581, 8.707], [6.674, 1.782, 1.892], [9.078, 1.437, 0.504], [2.383, 10.555, 0.079], [5.769, 6.935, 4.455], [2.034, 3.816, 3.317], [7.344, 3.15, 9.032], [2.119, 1.294, 3.571], [10.712, 6.673, 9.731], [2.737, 8.348, 9.249], [6.425, 7.641, 6.865], [5.338, 0.799, 10.892], [4.514, 3.79, 2.203], [9.553, 3.396, 2.795], [4.771, 8.747, 0.252], [10.62, 0.669, 4.435], [6.179, 6.838, 10.243], [4.132, 8.679, 7.155], [3.816, 6.56, 2.576], [9.409, 6.101, 3.031], [1.777, 8.017, 1.271], [3.874, 1.537, 1.842], [4.293, 6.0, 8.924], [1.195, 6.519, 3.768], [7.171, 4.243, 3.313], [9.28, 3.985, 0.047], [5.157, 1.631, 4.234], [3.226, 2.242, 5.647], [2.842, 2.417, 8.342], [9.738, 1.342, 8.396], [7.862, 5.365, 5.534], [9.973, 6.222, 6.955], [7.77, 9.247, 0.024], [0.557, 2.161, 6.612], [3.45, 8.246, 4.671], [0.172, 5.238, 1.29], [10.857, 9.49, 10.131], [1.769, 4.486, 10.171], [8.933, 8.195, 8.177], [8.327, 1.643, 4.318], [0.303, 0.078, 1.986], [4.5, 3.55, 10.218], [9.14, 3.029, 6.454], [8.454, 6.661, 0.472], [10.351, 4.406, 4.927], [6.479, 6.128, 1.889], [4.474, 4.117, 4.739], [9.178, 8.093, 5.222], [1.731, 4.775, 7.262], [5.183, 1.206, 7.269], [10.528, 10.18, 6.777], [7.585, 0.743, 9.595], [6.658, 4.024, 0.444], [10.152, 8.474, 1.411], [7.6, 5.558, 8.405], [2.094, 10.852, 8.265], [10.301, 3.823, 8.856], [7.822, 0.103, 6.765], [6.018, 9.895, 4.869], [2.141, 10.556, 5.757]], "Ta": [[2.174, 1.377, 7.006], [1.321, 10.623, 4.024], [8.92, 2.443, 9.663], [7.979, 6.528, 6.951], [6.558, 0.224, 8.103], [3.481, 2.604, 3.549], [8.458, 3.672, 4.669], [5.229, 2.646, 0.797], [10.223, 8.371, 6.765], [0.902, 9.636, 0.755], [10.946, 4.982, 10.4], [5.204, 8.354, 5.47], [2.467, 7.698, 3.066], [2.365, 9.122, 7.63], [9.52, 7.953, 3.17], [5.119, 2.89, 6.182]]}}, "run_times": ["melt and quench on the learned potential PET-MAD-S 1.6 (with VASP's single points, to correct its pressure), 3 runs (102 atoms): 6,448 to 11,644 s each on 4 vCPUs (AMD EPYC).", "r²SCAN+rVV10 relaxation in VASP, 6 runs (98 to 102 atoms): 469 to 3,052 s each on 16 vCPUs (AMD EPYC, Intel Xeon).", "r²SCAN response to a field in VASP, 4 runs (98 to 102 atoms): 1,557 to 2,484 s each on 16 vCPUs (AMD EPYC, Intel Xeon).", "r²SCAN response to a field in VASP (again, by damped steps, as the Born charges had missed their sum rule) (102 atoms): 4,339 s on 16 vCPUs (AMD EPYC).", "r²SCAN+rVV10 force constants in VASP, 4 runs (98 to 102 atoms): 598 to 885 s each on 16 vCPUs (AMD EPYC, Intel Xeon).", "r²SCAN+rVV10 elastic constants in VASP, 6 runs (98 to 102 atoms): 880 to 1,564 s each on 16 vCPUs (AMD EPYC).", "HSE06 levels in VASP, 4 runs (98 to 102 atoms): 168 to 384 s each on 16 vCPUs (AMD EPYC, Intel Xeon).", "r²SCAN optical spectrum in VASP, 4 runs (98 to 102 atoms): 570 to 826 s each on 16 vCPUs (AMD EPYC, Intel Xeon).", "melt and quench on the learned potential PET-MAD-S 1.6, 3 runs (98 to 102 atoms): 4,179 to 4,637 s each on 4 vCPUs (Intel Xeon)."]}